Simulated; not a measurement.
{"film": "organosilicate glass (SiCOH) with one methyl group to each Si", "guest": "Fe", "method": "Plane-wave PAW DFT in our DFT code, at Γ, in fixed periodic cells with one added atom of the guest. Many starts were proposed by a learned potential, and r²SCAN found every structure here, with a cutoff of 330 eV, coarse grids and a held total spin. Energies are single points at those structures, with a free spin and the program's search for lower electronic states, in r²SCAN, r²SCAN+rVV10 and PBEsol at 570 eV, and in HSE06 and DD-PBE0 at 510 eV. (The cutoffs are smooth, and the program's warnings quote their upper ends, 10% higher.) Another method may prefer another site, spin or path than r²SCAN's. DD-PBE0 is PBE0 with 1/ε∞ of exact exchange, here 0.47. A full shell with a wide gap was tested for a magnetic state only in r²SCAN. There is no spin–orbit coupling, and no thermal or zero-point term. A cell's highest filled and lowest empty Kohn–Sham levels are given where they lie at the guest, shifted for its images, which can put them outside the gap.", "cells": "The film is modelled by 5 periodic cells, with no surface, which were chosen from 12 for a low energy and a wide gap. Each was built from chosen groups, with no dangling bond, by Wooten, Winer and Weaire's bond switching on our own rough springs, at a chosen 1.3 g/cm³, so its chemistry is assumed, and a deposited film has more defects. The learned potential PET-MAD-S 1.6 then relaxed each, with or without a brief anneal, and kept whichever of 70 or more local disturbances lowered it, and r²SCAN+rVV10 relaxed it to zero stress. This record uses 3 of them.", "check_against_measurements": "We found no measured energy of solution or charge level to check these against. Ten ions' bonds in silica, two silicate glasses and As₂Se₃ were a mean of 3.7% from those in X-ray absorption, and mostly too long, which missed our mark of 3%. The measured ions have compensating charges nearby, which these lack, and six are in a glass of another composition.", "known_errors": "Cells scatter by a median 0.14 eV, and in 10 trials another seed's first search moved the stablest energy by a mean of 0.15 eV (each about 6% of a typical one), and at worst by 0.65 eV. In cells four times as large, 9 energies at charge +1 moved by a mean of 0.02 eV (about 1%), 16 at +2 by 0.10 eV (2%), and 10 at higher charges by 0.25 eV (5%), and at worst by 0.53 eV. About a tenth of charged sites have a potential that is centred away from the guest, and can be further off. VASP's r²SCAN, at the same structures, differed from 21 energies of solution by a mean of 0.04 eV (1.5%). A search twice as hard found a site over 0.1 eV lower for 16 of 81 charges, and ended that much higher for 3. Real films have rarer and deeper sites, and other defects, than a few small cells do, and their density may differ.", "film_alone": {"atoms_in_a_cell": {"Si": 22, "C": 22, "O": 33, "H": 66}, "density_g_per_cm3": 1.5, "r²SCAN_permittivity_at_Γ_as_a_median_of_three_cells": {"static": 3.07, "optical": 2.14}, "gap_at_Γ_eV": {"r²SCAN": 6.06, "r²SCAN+rVV10": 5.91, "PBEsol": 5.47, "HSE06": 6.88, "DD-PBE0": 9.55}}, "definitions": "An energy of solution is that of moving one atom from its own crystal (ferromagnetic bcc Fe, relaxed in each semilocal method on a dense mesh), or from the vacuum, to the lowest site found in a cell. Any electrons go to or from the middle of that method's gap. A real contact sets another Fermi level, and each eV higher adds the charge × 1 eV, so a negative energy needn't mean that the metal dissolves. A charge is the whole cell's, and needn't be the guest's oxidation state. Its images are corrected by Kumagai and Oba's scheme. Charges from −1 to +2 were tried. A learned potential relaxed over 100 starts in a cell, in its voids and its bonds, and at each charge r²SCAN relaxed the lowest few and some others. The guest replaces no atom, so a slow reaction with the film could end lower. A charge has values only if r²SCAN leaves no loose electron, hole or spin in the film in at least half of the cells, though the film's own bonds may take up or give a pair of electrons. A level under 0 or over the gap lies in a band. Two of the film's atoms count as bonded up to 0.33 Å over their covalent radii's sum, unless both are Si, Ge, B or P and they share two or more N, O or C neighbours. A bond is listed as broken or made only if their distance also changes by over 0.5 Å, and a metal's contacts with metals, Si or Ge aren't listed.", "stablest_charge_at_mid-gap": {"r²SCAN": "+1", "r²SCAN+rVV10": "+1", "PBEsol": "+1", "HSE06": "+1", "DD-PBE0": "+1"}, "its_mean_energy_of_solution_eV": {"from_its_crystal": {"r²SCAN": 3.17, "r²SCAN+rVV10": 3.09, "PBEsol": 3.86}, "from_the_free_atom": {"r²SCAN": -1.46, "r²SCAN+rVV10": -1.8, "PBEsol": -1.8, "HSE06": -1.09, "DD-PBE0": -1.02}}, "references'_moments_μB": {"the_free_atom": 4.0, "an_atom_of_its_crystal": {"r²SCAN": 2.6, "r²SCAN+rVV10": 2.6, "PBEsol": 2.1}}, "mean_charge_levels_over_the_valence_edge_eV": {"r²SCAN": {"+2/+1": 1.76, "+1/0": 3.14, "0/−1": 4.98}, "r²SCAN+rVV10": {"+2/+1": 1.77, "+1/0": 3.15, "0/−1": 4.96}, "PBEsol": {"+2/+1": 1.39, "+1/0": 3.06, "0/−1": 4.51}, "HSE06": {"+2/+1": 2.61, "+1/0": 3.73, "0/−1": 5.8}, "DD-PBE0": {"+2/+1": 4.65, "+1/0": 5.12, "0/−1": 7.91}}, "methods_agree_on": {"the_stablest_charge": true, "the_sign_from_its_crystal": true, "the_sign_from_the_free_atom": true}, "by_charge": {"−1": {"mean_from_its_crystal_eV": {"r²SCAN": 5.23, "r²SCAN+rVV10": 5.29, "PBEsol": 5.96}, "mean_from_the_free_atom_eV": {"r²SCAN": 0.6, "r²SCAN+rVV10": 0.41, "PBEsol": 0.3, "HSE06": 1.56, "DD-PBE0": 2.46}, "r²SCAN_lowest_sites": {"cell 1": {"from_its_crystal_eV": 5.32, "charge_correction_in_that_eV": 0.51, "film's_bonds_changed": {"broken": {"C–H": 1}}, "neighbours_Å": "H 1.63, C 2.02", "guest's_Bader_charge_e": 0.45, "cell's_moment_μB": 3.0, "guest's_Hirshfeld_moment_μB": 3.02, "highest_filled_level": {"over_the_film's_valence_edge_eV": 5.8, "share_on_the_guest": 0.93}, "atoms_within_3.6_Å_of_the_guest_xyz": "H 1.05 -0.71 -1.03; C -1.35 0.87 1.23; H -2.22 1.02 0.58; H -0.93 1.83 1.52; H 0.61 -2.26 1.19; H -0.21 2.75 -0.81; H -1.76 1.52 -1.93; H 1.11 1.71 -2.29; H 2.78 -1.51 0.20; Si -1.81 -0.13 2.65"}, "cell 2": {"from_its_crystal_eV": 5.19, "charge_correction_in_that_eV": 0.54, "film's_bonds_changed": {"broken": {"C–H": 1}}, "neighbours_Å": "H 1.63, C 2.01", "guest's_Bader_charge_e": 0.46, "cell's_moment_μB": 3.0, "guest's_Hirshfeld_moment_μB": 3.0, "highest_filled_level": {"over_the_film's_valence_edge_eV": 5.59, "share_on_the_guest": 0.92}, "atoms_within_3.6_Å_of_the_guest_xyz": "H 0.40 -1.16 -1.08; C -0.34 1.40 1.41; H -1.13 0.93 2.01; H 0.23 -1.54 2.03; H -0.77 2.28 0.92; H 2.52 0.37 -0.68; H -1.41 0.55 -2.24; H 1.10 0.03 -2.75; Si 1.11 1.83 2.37; H -0.97 2.72 -1.91; H -3.33 -1.10 -0.43; H -1.98 -2.48 1.57; C 3.38 1.02 -0.50; H -3.52 0.60 -0.03"}, "cell 3": {"from_its_crystal_eV": 5.18, "charge_correction_in_that_eV": 0.53, "film's_bonds_changed": {"broken": {"C–H": 1}}, "neighbours_Å": "H 1.63, C 2.03", "guest's_Bader_charge_e": 0.44, "cell's_moment_μB": 3.0, "guest's_Hirshfeld_moment_μB": 3.03, "highest_filled_level": {"over_the_film's_valence_edge_eV": 5.7, "share_on_the_guest": 0.92}, "atoms_within_3.6_Å_of_the_guest_xyz": "H -0.19 -1.31 -0.95; C 0.50 1.60 1.15; H 1.37 1.23 1.69; H -0.30 1.77 1.89; H -0.94 0.76 -2.40; H 2.60 -0.82 0.55; H -1.02 -0.92 2.71; H 2.55 -0.11 -1.72; Si 0.84 3.14 0.29; H -2.64 1.91 0.57; O 1.51 2.98 -1.20"}}}, "0": {"mean_from_its_crystal_eV": {"r²SCAN": 3.28, "r²SCAN+rVV10": 3.29, "PBEsol": 4.18}, "mean_from_the_free_atom_eV": {"r²SCAN": -1.34, "r²SCAN+rVV10": -1.6, "PBEsol": -1.48, "HSE06": -0.81, "DD-PBE0": -0.67}, "r²SCAN_lowest_sites": {"cell 1": {"from_its_crystal_eV": 3.25, "film's_bonds_changed": {"broken": {"C–H": 1}}, "neighbours_Å": "H 1.63, C 2.03, O 2.20, O 2.35", "guest's_Bader_charge_e": 1.06, "cell's_moment_μB": 4.0, "guest's_Hirshfeld_moment_μB": 3.64, "highest_filled_level": {"over_the_film's_valence_edge_eV": 3.23, "share_on_the_guest": 0.9}, "lowest_empty_level": {"over_the_film's_valence_edge_eV": 4.95, "share_on_the_guest": 0.72}, "atoms_within_3.6_Å_of_the_guest_xyz": "H 1.57 -0.22 -0.37; C -1.70 -0.99 -0.50; O -0.43 2.16 0.02; O -0.28 0.88 2.16; H -1.44 -1.74 -1.25; H -2.41 -0.29 -0.97; Si -0.74 2.37 1.63; H 2.17 -0.86 2.01; Si -2.50 -1.78 0.93; Si -0.17 3.04 -1.35; O -1.39 -2.37 1.98; H -1.05 1.41 -2.90; Si 0.52 0.23 3.45"}, "cell 2": {"from_its_crystal_eV": 3.35, "film's_bonds_changed": {"broken": {"C–H": 1}}, "neighbours_Å": "H 1.64, C 2.02, O 2.26, O 2.48", "guest's_Bader_charge_e": 1.05, "cell's_moment_μB": 4.0, "guest's_Hirshfeld_moment_μB": 3.66, "highest_filled_level": {"over_the_film's_valence_edge_eV": 3.05, "share_on_the_guest": 0.9}, "lowest_empty_level": {"over_the_film's_valence_edge_eV": 4.68, "share_on_the_guest": 0.74}, "atoms_within_3.6_Å_of_the_guest_xyz": "H 0.48 0.62 1.44; C -1.26 -1.44 -0.66; O 1.80 0.06 -1.37; H -1.65 -0.93 -1.55; O -0.14 1.58 -1.90; H -0.61 -2.25 -1.03; H 1.12 -2.29 1.46; Si 1.19 0.94 -2.64; H 2.87 -0.64 1.59; Si 3.33 0.13 -0.71; Si -2.70 -2.10 0.25; H -2.56 2.41 -0.34; H -2.80 -0.55 2.17"}, "cell 3": {"from_its_crystal_eV": 3.25, "film's_bonds_changed": {"broken": {"C–H": 1}}, "neighbours_Å": "H 1.64, C 2.03, O 2.18", "guest's_Bader_charge_e": 1.03, "cell's_moment_μB": 4.0, "guest's_Hirshfeld_moment_μB": 3.64, "highest_filled_level": {"over_the_film's_valence_edge_eV": 2.79, "share_on_the_guest": 0.9}, "lowest_empty_level": {"over_the_film's_valence_edge_eV": 4.58, "share_on_the_guest": 0.78}, "atoms_within_3.6_Å_of_the_guest_xyz": "H 0.13 -1.03 -1.28; C 1.51 0.30 1.32; O -2.11 0.50 -0.21; H 2.17 -0.56 1.15; H 1.14 0.22 2.35; O -0.99 2.27 1.18; Si -2.41 2.03 0.41; Si 2.40 1.86 1.12; H -1.29 0.03 3.04; H -0.47 -3.29 0.09; Si -3.23 -0.48 -0.97; H -2.52 -2.52 0.22; O 2.85 2.10 -0.42"}}}, "+1": {"mean_from_its_crystal_eV": {"r²SCAN": 3.17, "r²SCAN+rVV10": 3.09, "PBEsol": 3.86}, "mean_from_the_free_atom_eV": {"r²SCAN": -1.46, "r²SCAN+rVV10": -1.8, "PBEsol": -1.8, "HSE06": -1.09, "DD-PBE0": -1.02}, "r²SCAN_lowest_sites": {"cell 1": {"from_its_crystal_eV": 3.0, "charge_correction_in_that_eV": 0.54, "film's_bonds_changed": "none", "neighbours_Å": "O 2.09, O 2.10, O 2.31, O 2.34", "guest's_Bader_charge_e": 0.86, "cell's_moment_μB": 3.0, "guest's_Hirshfeld_moment_μB": 2.89, "highest_filled_level": {"over_the_film's_valence_edge_eV": 3.16, "share_on_the_guest": 0.86}, "atoms_within_3.6_Å_of_the_guest_xyz": "O -1.49 0.00 1.46; O 1.71 0.33 -1.17; O -0.91 -1.18 -1.77; O 0.85 0.62 2.10; O 2.27 -1.75 0.32; Si -0.64 0.57 2.78; Si 2.92 -0.38 -0.25; O 0.10 2.08 -2.24; Si -2.45 -0.58 -1.73; O -2.28 1.03 -1.76; Si 1.66 1.76 -2.03; O 0.10 -3.11 0.86; Si -2.80 -1.01 1.27; O -3.14 -1.01 -0.32; Si 1.43 -3.10 -0.08; O 3.22 0.60 1.01; Si -0.07 -2.30 -2.66; O 1.01 -2.97 -1.65; Si 2.45 0.87 2.42"}, "cell 2": {"from_its_crystal_eV": 3.4, "charge_correction_in_that_eV": 0.53, "film's_bonds_changed": "none", "neighbours_Å": "H 1.80, O 2.12, O 2.13, O 2.18", "guest's_Bader_charge_e": 0.88, "cell's_moment_μB": 3.0, "guest's_Hirshfeld_moment_μB": 2.87, "highest_filled_level": {"over_the_film's_valence_edge_eV": 2.17, "share_on_the_guest": 0.88}, "lowest_empty_level": {"over_the_film's_valence_edge_eV": 4.42, "share_on_the_guest": 0.83}, "atoms_within_3.6_Å_of_the_guest_xyz": "H -1.12 -1.39 0.22; O -0.79 1.40 1.39; O 1.99 -0.44 -0.62; O 0.26 0.55 -2.10; C -1.80 -1.13 1.10; Si 1.91 0.59 -1.92; Si -2.25 0.63 1.51; H -1.36 -1.59 1.98; H 0.78 -0.43 2.97; H 1.29 -2.51 1.58; H -2.69 -1.71 0.83; Si 2.75 -1.92 -0.34; H -3.15 -0.71 -1.16; H 2.81 0.92 1.76; Si -0.48 3.05 1.53; H 0.17 3.37 -0.83; H 2.34 2.56 -0.49; O -3.27 1.32 0.47; Si -0.81 0.80 -3.37; H -2.38 1.88 -1.87"}, "cell 3": {"from_its_crystal_eV": 3.11, "charge_correction_in_that_eV": 0.52, "film's_bonds_changed": "none", "neighbours_Å": "O 2.07, O 2.07, O 2.21, O 2.22", "guest's_Bader_charge_e": 0.84, "cell's_moment_μB": 3.0, "guest's_Hirshfeld_moment_μB": 2.88, "highest_filled_level": {"over_the_film's_valence_edge_eV": 2.98, "share_on_the_guest": 0.88}, "atoms_within_3.6_Å_of_the_guest_xyz": "O 1.77 0.37 1.00; O -1.42 -0.30 -1.48; O 0.64 -1.65 -1.32; O -0.40 1.20 1.83; Si -0.83 -1.74 -2.05; Si 1.21 1.36 2.20; H -1.79 2.33 -0.07; Si 3.11 0.24 0.02; O -2.71 0.10 1.63; Si -2.76 0.66 -1.61; H 2.26 1.15 -2.09; Si -1.84 1.02 2.64; Si 2.12 -2.39 -1.19; O 3.12 -1.29 -0.53; C -2.29 2.35 -1.04; C 2.97 1.48 -1.33"}}}, "+2": {"mean_from_its_crystal_eV": {"r²SCAN": 4.44, "r²SCAN+rVV10": 4.27, "PBEsol": 5.2}, "mean_from_the_free_atom_eV": {"r²SCAN": -0.18, "r²SCAN+rVV10": -0.62, "PBEsol": -0.46, "HSE06": -0.27, "DD-PBE0": -0.9}, "r²SCAN_lowest_sites": {"cell 1": {"from_its_crystal_eV": 3.91, "charge_correction_in_that_eV": 2.12, "film's_bonds_changed": "none", "neighbours_Å": "O 2.08, O 2.13, O 2.14, O 2.18, O 2.22", "guest's_Bader_charge_e": 1.49, "cell's_moment_μB": 4.0, "guest's_Hirshfeld_moment_μB": 3.66, "highest_filled_level": {"over_the_film's_valence_edge_eV": -0.68, "share_on_the_guest": 0.91}, "lowest_empty_level": {"over_the_film's_valence_edge_eV": 0.81, "share_on_the_guest": 0.88}, "atoms_within_3.6_Å_of_the_guest_xyz": "O 0.35 1.47 -1.43; O 1.71 -1.28 0.02; O -1.48 -0.05 1.55; O -0.97 -1.24 -1.50; O 0.81 0.69 1.94; O -2.14 0.98 -1.20; Si -0.59 0.56 2.83; Si -2.52 -0.60 -1.44; Si -1.17 2.06 -1.94; O 0.05 -2.93 1.06; Si 3.10 -0.38 -0.27; Si 1.28 -2.91 0.00; O 2.76 0.48 -1.60; Si 1.89 1.77 -2.08; Si -2.83 -1.05 1.50; O -3.21 -1.12 -0.08; O 3.23 0.62 1.00; Si -0.22 -2.38 -2.51; Si 2.41 0.94 2.37"}, "cell 2": {"from_its_crystal_eV": 4.93, "charge_correction_in_that_eV": 2.11, "film's_bonds_changed": "none", "neighbours_Å": "O 2.04, O 2.06, O 2.13, O 2.14, H 2.15", "guest's_Bader_charge_e": 1.47, "cell's_moment_μB": 4.0, "guest's_Hirshfeld_moment_μB": 3.64, "highest_filled_level": {"over_the_film's_valence_edge_eV": -1.25, "share_on_the_guest": 0.89}, "lowest_empty_level": {"over_the_film's_valence_edge_eV": 0.47, "share_on_the_guest": 0.87}, "atoms_within_3.6_Å_of_the_guest_xyz": "O -1.30 -0.97 -1.23; O -0.26 1.72 -1.11; O 2.10 0.12 -0.30; O 0.99 -1.05 1.58; H -1.34 0.71 1.52; C -1.09 1.79 1.42; H -0.04 1.97 1.69; Si 2.35 -1.27 0.62; Si -1.45 2.52 -0.25; O 0.17 0.13 -3.09; Si 0.46 1.67 -2.62; Si -2.55 -1.84 -0.46; O -2.99 -0.85 0.76; Si -1.06 -0.91 -2.93; H 1.10 -3.12 -0.39; C 2.13 -2.76 -0.43; Si 3.10 1.01 -1.36; H -1.69 2.23 2.21; Si 0.56 -1.59 3.15; O 2.05 1.77 -2.35"}, "cell 3": {"from_its_crystal_eV": 4.48, "charge_correction_in_that_eV": 2.12, "film's_bonds_changed": "none", "neighbours_Å": "O 2.01, O 2.03, O 2.07, O 2.13", "guest's_Bader_charge_e": 1.46, "cell's_moment_μB": 4.0, "guest's_Hirshfeld_moment_μB": 3.64, "highest_filled_level": {"over_the_film's_valence_edge_eV": -1.36, "share_on_the_guest": 0.92}, "lowest_empty_level": {"over_the_film's_valence_edge_eV": 0.33, "share_on_the_guest": 0.86}, "atoms_within_3.6_Å_of_the_guest_xyz": "O -1.26 -0.26 -1.54; O -0.11 1.18 1.65; O 1.92 0.35 0.68; O 0.79 -1.52 -1.27; O -2.32 0.13 1.27; Si -0.60 -1.66 -2.21; Si 1.52 1.29 2.01; H -1.52 2.40 -0.23; Si -1.61 1.04 2.43; Si -2.59 0.77 -1.78; C -2.01 2.42 -1.21; Si 3.39 0.19 -0.15; H -1.31 -2.46 2.13; Si 2.27 -2.36 -1.36"}}}}, "doubts": ["The cells are too small for a higher charge, which may be stabler."], "run_times": ["the guest's starting places, by geometry alone, 3 runs: 12 to 16 s each on 4 vCPUs (AMD EPYC 9755).", "relaxations with a learned potential, and not DFT, 24 runs (144 atoms): 6 to 38 s each on one shared H100.", "relaxations at each charge, in r²SCAN at the searches' cutoff, in our DFT code, 3 runs (144 atoms): 376 to 523 s each on one H100.", "single points in r²SCAN, then r²SCAN+rVV10, then PBEsol, with the search for lower states, in our DFT code, 15 runs (143 to 144 atoms): 48 to 484 s each on 8 vCPUs (AMD EPYC, AMD EPYC 9755, Intel Xeon).", "single points in HSE06, then DD-PBE0, with the search for lower states, in our DFT code, 3 runs (143 atoms): 13 to 17 s each on one H200.", "single points in HSE06, then DD-PBE0, with the search for lower states, in our DFT code, 12 runs (144 atoms): 40 to 68 s each on one H100.", "relaxations of the film with the guest taken out, in r²SCAN at the searches' cutoff, in our DFT code, 3 runs (143 atoms): 384 to 511 s each on 4 vCPUs (AMD EPYC 9755).", "the free atom in r²SCAN, in our DFT code (1 atoms): 56 s on 8 vCPUs (AMD EPYC).", "the free atom in r²SCAN+rVV10, in our DFT code (1 atoms): 90 s on 8 vCPUs (AMD EPYC).", "the free atom in PBEsol, in our DFT code (1 atoms): 75 s on 8 vCPUs (AMD EPYC).", "the free atom in HSE06, in our DFT code (1 atoms): 60 s on 8 vCPUs (AMD EPYC).", "the free atom in DD-PBE0, in our DFT code (1 atoms): 155 s on 8 vCPUs (AMD EPYC).", "the guest's own crystal, relaxed in r²SCAN, in our DFT code (1 atoms): 8 s on 8 vCPUs (AMD EPYC).", "the guest's own crystal, relaxed in r²SCAN+rVV10, in our DFT code (1 atoms): 10 s on 8 vCPUs (AMD EPYC).", "the guest's own crystal, relaxed in PBEsol, in our DFT code (1 atoms): 7 s on 8 vCPUs (AMD EPYC)."]}